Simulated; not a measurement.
{"formula": "MnPd4Pt2", "space_group": "P1", "property": "relaxed structure and formation energy", "method": {"name": "r²SCAN", "program": "dft", "known_error": "On magnetic metals in our tests, it missed measured formation enthalpies by 0.08 eV per atom and volumes by 2% on average. Its competing phases and elements may have used any of our builds. Put on one zero, their energies agreed within 0.13 meV per atom in nine of ten, but about one magnetic run in fifty ended in another state."}, "notes": ["A learned potential took the relaxation's first steps, and DFT finished it. No distortion of lower symmetry was looked for, except any that an order of spins or orbitals brings, so the crystal may be unstable against one.", "The values with spin–orbit coupling rest on a further run, with no atom moved and the spins started along c. All the others leave it out.", "The hull is built from a list of measured and predicted phases of these elements, in the same method. Most of those were relaxed by a learned potential and then loosely by DFT, which in a few left the potential's cell as it was.", "In our tests the cohesive energies of 22 transition metals missed by 0.4 eV per atom on average, and a compound carries its elements' errors in proportion.", "The states at the Fermi level are averaged over about 0.1 eV.", "A label such as Mn1 counts that element's sites, in the structure's order.", "The formation energy is relative to antiferromagnetic δ-Mn (lower in r²SCAN than its usual form), fcc Pd (ferromagnetic in r²SCAN, unlike the real metal; the moments lower that metal by about 10 meV per Pd atom) and fcc Pt.", "Our list of phases has no other structure of this formula, so none was compared.", "r²SCAN can give a metal moments that are too large, or that the real one lacks, and can choose the wrong order."], "values": {"formation_energy_eV_per_atom": -0.219, "energy_above_hull_meV_per_atom": 54, "cohesive_energy_eV_per_atom": 4.65, "band_gap_eV": 0.0, "states_at_fermi_level_per_eV_per_atom": 1.27, "unenhanced_sommerfeld_coefficient_mJ_per_K2_per_mol_of_atoms": 2.98, "density_g_per_cm3": 13.75, "volume_Å3_per_atom": 15.02, "magnetic_order": "antiferromagnetic", "kind_of_order_is_decided_in_this_method": true, "net_moment_μB_per_formula_unit": 0.0, "formation_energy_with_spin_orbit_eV_per_atom": -0.218, "band_gap_with_spin_orbit_eV": 0.0, "states_at_fermi_level_with_spin_orbit_per_eV_per_atom": 1.2, "dimensions_of_bonding": 3, "is_polar": true, "nearest_neighbours_Å": {"Pd–Pt": 2.71, "Mn–Pt": 2.72, "Pd–Pd": 2.72, "Pt–Pt": 2.72, "Mn–Pd": 2.73}, "neighbours": {"Mn1": "4 Pt at 2.72 to 2.82 Å and 8 Pd at 2.73 to 2.80 Å [anticuboctahedron]", "Mn2": "9 Pd at 2.74 to 2.82 Å and 3 Pt (1 at 2.74, 1 at 2.75 and 1 at 2.76 Å) [anticuboctahedron]", "Pd1": "5 Pd at 2.72 to 2.80 Å, 5 Pt at 2.75 to 2.81 Å and 2 Mn at 2.75 and 2.79 Å [anticuboctahedron]", "Pd2 and Pd5": "7 Pd at 2.73 to 2.81 Å, 3 Pt at 2.74 to 2.82 Å and 2 Mn at 2.73 to 2.79 Å [anticuboctahedron]", "Pd3": "8 Pd at 2.73 to 2.82 Å, 2 Pt at 2.73 and 2.83 Å and 2 Mn at 2.76 and 2.82 Å [anticuboctahedron]", "Pd4": "5 Pd at 2.73 to 2.83 Å, 4 Pt (1 at 2.74, 1 at 2.76 and 2 at 2.79 Å) and 3 Mn (1 at 2.74, 1 at 2.75 and 1 at 2.80 Å) [anticuboctahedron]", "Pd6": "3 Pt (1 at 2.71, 1 at 2.80 and 1 at 2.82 Å), 8 Pd at 2.72 to 2.82 Å and 1 Mn at 2.74 Å [anticuboctahedron]", "Pd7": "6 Pd at 2.72 to 2.83 Å, 3 Mn (1 at 2.74, 1 at 2.75 and 1 at 2.80 Å) and 3 Pt (1 at 2.76, 1 at 2.77 and 1 at 2.82 Å) [anticuboctahedron]", "Pd8": "6 Pd at 2.72 to 2.81 Å, 4 Pt at 2.75 to 2.82 Å and 2 Mn at 2.76 and 2.77 Å [anticuboctahedron]", "Pt1": "4 Pt at 2.73 to 2.81 Å, 6 Pd at 2.74 to 2.81 Å and 2 Mn at 2.75 and 2.82 Å [anticuboctahedron]", "Pt2 and Pt4": "3 Pt at 2.72 to 2.82 Å, 7 Pd at 2.71 to 2.82 Å and 2 Mn at 2.74 to 2.77 Å [anticuboctahedron]", "Pt3": "4 Pt at 2.72 to 2.81 Å, 1 Mn at 2.72 Å and 7 Pd at 2.74 to 2.83 Å [anticuboctahedron]"}, "shortest_distances_of_other_pairs_Å": {"Mn–Mn": 3.94}, "lowest_mixture_of_other_formulas": [{"formula": "MnPd4Pt", "space_group": "Cmmm", "share_of_atoms": 0.429, "formation_energy_eV_per_atom": -0.294, "structure_is_by_analogy": true}, {"formula": "MnPt3", "space_group": "Pm-3m", "share_of_atoms": 0.286, "formation_energy_eV_per_atom": -0.515, "structure_is_from": "the Materials Project"}, {"formula": "Pd", "share_of_atoms": 0.286}], "energy_above_that_mixture_meV_per_atom": 54}, "structure": {"cell": {"a": 5.324, "b": 6.594, "c": 7.192, "alpha": 63.71, "beta": 69.78, "gamma": 74.31}, "sites": [["Mn", "1a", 0, 0, 0], ["Mn", "1a", 0.3846, 0.5288, 0.5972], ["Pd", "1a", 0.1487, 0.5743, 0.2875], ["Pd", "1a", 0.2406, 0.9544, 0.3078], ["Pd", "1a", 0.2936, 0.1395, 0.5748], ["Pd", "1a", 0.5165, 0.099, 0.8842], ["Pd", "1a", 0.717, 0.8617, 0.4228], ["Pd", "1a", 0.8087, 0.2422, 0.4557], ["Pd", "1a", 0.8705, 0.4276, 0.7097], ["Pd", "1a", 0.9525, 0.8166, 0.7353], ["Pt", "1a", 0.094, 0.3881, 0.022], ["Pt", "1a", 0.4277, 0.7136, 0.8606], ["Pt", "1a", 0.5803, 0.2888, 0.1356], ["Pt", "1a", 0.6694, 0.6651, 0.1731]], "relaxed_in": "r²SCAN", "before_relaxation": {"source": "a calculated one from the Alexandria database", "space_group": "P1", "cell": {"a": 5.352, "b": 6.653, "c": 7.237, "alpha": 63.77, "beta": 69.76, "gamma": 74.46}, "sites": [["Mn", "1a", 0, 0, 0], ["Mn", "1a", 0.3853, 0.5275, 0.5962], ["Pd", "1a", 0.1502, 0.5741, 0.2859], ["Pd", "1a", 0.2414, 0.9531, 0.3073], ["Pd", "1a", 0.2929, 0.1402, 0.5748], ["Pd", "1a", 0.5194, 0.0969, 0.883], ["Pd", "1a", 0.7169, 0.8598, 0.4235], ["Pd", "1a", 0.8093, 0.242, 0.4541], ["Pd", "1a", 0.8691, 0.4277, 0.7097], ["Pd", "1a", 0.9557, 0.8143, 0.7347], ["Pt", "1a", 0.0965, 0.3853, 0.0198], ["Pt", "1a", 0.4273, 0.714, 0.86], ["Pt", "1a", 0.5807, 0.2871, 0.1355], ["Pt", "1a", 0.6713, 0.6646, 0.1714]]}}, "run_times": {"relaxation_and_ground_state": ["The learned potential PET-OMat, first guess at the structure, which DFT may not use (14 atoms): 8 s on 4 vCPUs (AMD EPYC).", "r²SCAN single point, 25 runs (spin-polarised): from 49 s (14 atoms, 60 k-points) to 3.7 min (28 atoms, 240 k-points) on 16 vCPUs, summing to 55 min.", "r²SCAN relaxation, 3 runs (spin-polarised): from 1.9 min (14 atoms, 175 k-points, 5 steps) to 5.1 min (28 atoms, 240 k-points, 4 steps) on 16 vCPUs (Intel Xeon), summing to 10 min.", "r²SCAN single point with band energies, 2 runs (28 atoms, 240 k-points, spin-polarised): 6.2 min (bands at 156 k-points) and 7.3 min (bands at 157 k-points) on 16 vCPUs (Intel Xeon).", "r²SCAN single point with density of states (28 atoms, 48 k-points, 384-point k-mesh for the density of states, spin-polarised): 4.6 min on 16 vCPUs (Intel Xeon).", "r²SCAN+SOC single point with density of states (28 atoms, 48 k-points, 384-point k-mesh for the density of states): 10 min on 16 vCPUs (Intel Xeon).", "Together these used 25 vCPU-hours."]}}